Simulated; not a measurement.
{"step": "CH3C(CH)O* → CH3CCH* + O*", "face": "CoAl(110)", "about": "Part of a network of reactions for the thermal atomic layer deposition of CoAl on itself. The slab was cut from the crystal at rev-vdW-DF2's lattice (a = 2.839 Å), and is 6.2 Å thick, with its lowest 50% of atoms held and Al and Co outermost. It's the face that NiAl and RhAl have lowest in rev-vdW-DF2, and its surface energy is 5% above that of CoAl's own lowest, (210), at the middle of the film's range of chemical potentials. In rev-vdW-DF2's tests of this slab with Cl, CO and an adatom, a finer k-mesh than the energies' moved an energy of adsorption by up to 0.02 eV (0.8%), a wider cell (where the site was the same) by 0.006 eV (0.3%), and more held layers by 0.04 eV (1.9%), where the percentages are of those energies' mean size. The clean slab has no moment in rev-vdW-DF2, but r²SCAN+rVV10 has a magnetic state that is 41 meV an atom lower, which isn't used.", "method": "Plane-wave PAW DFT in our DFT code. rev-vdW-DF2 made the structures and vibrations, from starts that learned potentials proposed, and r²SCAN+rVV10, optB88-vdW and RPBE are single points on those structures. optB88-vdW is close kin to rev-vdW-DF2, so their agreement shows little, and RPBE has no dispersion, so it binds large fragments too weakly. A star marks what is adsorbed. Each fragment is alone in its cell on a clean face, where a film that grows is crowded and rough. Energies are electronic, with no zero-point energy unless they say so. The slab is Al32Co32, with its lowest 32 atoms held, in a cell of 0.91 nm² by 22.5 Å, with a dipole correction. Its k-mesh is 2×2 shifted for structures and 3×3 shifted for energies, which are extrapolated from a Gaussian smearing of 0.2 eV. Each energy had a search for lower electronic states. rev-vdW-DF2's also tested for a magnet, and the other methods have spin only where it found one. Wavenumbers are with the slab held still, so by the reduced mass the stretch of a bond to one of its atoms is too low, by up to about half where that atom is much the lighter. Reactants and products are each at their lowest found, and apart, from runs that aren't among those timed here. Atoms count as bonded within 1.22 times the sum of their covalent radii plus 0.1 Å, and hollows of different stacking aren't told apart.", "search": "The learned potential PET-MAD began 18 scans and 40 guesses with the bonds half made, and refined the lowest, which it also tried at 24 other places. Another learned potential climbed from 32 copies of the lowest tops. DFT tried 1 of the lowest paths, and a lower one may exist. Moves between sites and conformers are taken to be faster than the step. One calculator jumped between all these structures, which is the likely cause of any warning on its trajectory's energy.", "known_errors": ["Against 15 barriers of small molecules on Ru, Rh, Ir and NiAl, derived from measurements (three are those of functionals that match molecular beams, one of them RPBE), the mean absolute error was 0.41 eV (46% of the mean size) in rev-vdW-DF2, 0.50 (55%) in r²SCAN+rVV10, 0.35 (39%) in optB88-vdW and 0.16 (18%) in RPBE. On average rev-vdW-DF2 put the 7 from the gas 0.56 eV (77%) too low, the 5 splittings on the surface 0.29 eV (31%) too low and the 3 recombinations 0.28 eV (22%) too high. In rev-vdW-DF2, 29 differences between them of over 0.2 eV (0.87 on average) were 58% off, and 86% had the right sign. So rev-vdW-DF2 missed our pass mark (0.2 eV and 25%, with differences under 50% off and 85% right in sign). RPBE met it. Trends between faces are barely tested. No measured case had a halogen, a precursor or a large ligand, or was on Mo or a silicide.", "A random 162 steps were searched again on PET-MAD alone, about three times as hard and from another seed. In rev-vdW-DF2 its top was over 0.1 eV lower (about 14% of a typical barrier) in 24, and that much higher in 11. Only 10 of the lower ones were converged saddles that lead to the products, and those were at most 0.5 eV lower.", "As a test of the program alone, VASP made r²SCAN+rVV10 single points on the same structures for 1099 steps of smaller fragments without spin. Its barriers differed from our DFT code's by a mean 0.004 eV (0.6% of their mean size), and by at most 0.03."], "outcome": "The top is a saddle that was converged on DFT's forces, with a negative curvature along its mode. DFT relaxations from its two sides gave the structures before and after it. Those could stop at 0.05 eV/Å, so either may be a shelf and no true minimum.", "top_above_the_reactants_eV": {"rev-vdW-DF2": 0.29, "r²SCAN+rVV10": 0.1, "optB88-vdW": 0.29, "RPBE": 0.5, "range": "0.40 eV, 136% of their mean size (0.19 eV without RPBE)"}, "reaction_energy_eV": {"rev-vdW-DF2": -1.07, "r²SCAN+rVV10": -1.38, "optB88-vdW": -1.11, "RPBE": -0.85, "range": "0.53 eV, 48% of their mean size (0.31 eV without RPBE)", "signs": "agree"}, "rates": {"about": "By transition-state theory, at kT/h over the highest in free energy of the top and the two sides, with no tunnelling, diffusion or count of equivalent paths. Where two fragments meet, a constant is per site, and is to be multiplied by both coverages. The adsorbate's atoms vibrate harmonically on a rigid slab, with imaginary modes and those under 50 cm⁻¹ raised to that, which understates the entropy of what is loosely bound.", "°C": [200, 300, 400], "forward": {"rev-vdW-DF2_zero_point_change_to_the_top_eV": -0.07, "rev-vdW-DF2_prefactor_over_the_top_at_300_°C_per_s": "3.3e+12", "log10_rate_constant_per_s": {"rev-vdW-DF2": [10.1, 10.6, 10.9], "r²SCAN+rVV10": [12.1, 12.2, 12.3], "optB88-vdW": [10.1, 10.6, 10.9], "RPBE": [7.9, 8.8, 9.4], "range": [4.2, 3.4, 2.9], "range_without_RPBE": [2.0, 1.6, 1.4]}}, "backward": {"rev-vdW-DF2_zero_point_change_to_the_top_eV": -0.03, "rev-vdW-DF2_prefactor_over_the_top_at_300_°C_per_s": "6.6e+12", "log10_rate_constant_per_s": {"rev-vdW-DF2": [-1.4, 1.1, 2.9], "r²SCAN+rVV10": [-2.7, 0.1, 2.0], "optB88-vdW": [-1.7, 0.9, 2.7], "RPBE": [-1.3, 1.2, 3.0], "range": [1.4, 1.1, 1.0], "range_without_RPBE": [1.3, 1.0, 0.9]}}}, "in_rev-vdW-DF2": {"apart": {"CH3C(CH)O*": "C to 1 Al and 2 Co; C to 1 Co; O to 1 Al", "CH3CCH*": "C to 1 Al and 2 Co (×2)", "O*": "O to 2 Al and 1 Co"}, "along_the_path": {"before": {"eV_against_the_top_on_the_structures_mesh": -0.26, "parting_C3–O8_Å": 1.43, "bonded": "C to 1 Al and 2 Co; C to 1 Co; O to 2 Al"}, "top": {"eV_against_the_top_on_the_structures_mesh": 0.0, "parting_C3–O8_Å": 1.8, "bonded": "C to 1 Al and 2 Co; C to 2 Al and 1 Co; O to 2 Al and 1 Co"}, "after": {"eV_against_the_top_on_the_structures_mesh": -1.12, "parting_C3–O8_Å": 2.78, "bonded": "C to 1 Al and 2 Co (×2); O to 2 Al and 1 Co"}}, "at_the_top": {"bonds_to_the_slab_Å": {"C1–Co(s)": [1.95, 2.04], "C1–Al(s)": [2.37], "C3–Co(s)": [1.91], "C3–Al(s)": [2.51, 2.55], "O8–Al(s)": [1.87, 1.91], "O8–Co(s)": [2.11]}, "own_bonds_Å": {"C1–H2": 1.1, "C1–C3": 1.41, "C3–C4": 1.49, "C4–H5": 1.1, "C4–H6": 1.1, "C4–H7": 1.1}, "bader_charge_e": -1.86, "bader_charges_e": {"C1": -0.57, "H2": 0.05, "C3": -0.1, "C4": 0.06, "H5": 0.03, "H6": 0.01, "H7": 0.03, "O8": -1.36}, "work_function_eV": {"clean": 5.0, "with_it": 4.42}, "d_band_centre_of_the_bonded_atoms_when_clean_eV": -0.72, "largest_move_of_a_slab_atom_Å": 0.2, "wavenumbers_cm-1": "398i 129 149 191 216 306 339 382 434 483 550 752 896 965 998 1085 1306 1352 1410 1421 2914 2931 3000 3007", "structure_Å": "C1 0.00 0.00 1.35; H2 0.30 -0.66 2.18; C3 0.26 1.36 1.60; C4 0.68 1.97 2.90; H5 1.52 1.39 3.30; H6 1.01 3.01 2.78; H7 -0.15 1.95 3.63; O8 -1.11 2.44 1.13; Al(s) -1.64 1.05 -0.01; Co(s) -0.63 -1.15 -0.10; Co(s) 1.07 0.98 -0.08; Al(s) 0.12 3.33 -0.02; Co(s) -2.40 3.45 -0.21"}}, "run_times": ["a search for a fragment's poses with the learned potential PET-MAD (72 atoms): 302 s on 16 vCPUs (AMD EPYC).", "a search for a step's saddles with the learned potential PET-MAD (72 atoms): 823 s on 16 vCPUs (AMD EPYC).", "rev-vdW-DF2 search for a saddle and its ends in our DFT code, with the learned potential PET-MAD choosing the steps (72 atoms): 410 s on 16 vCPUs (AMD EPYC).", "rev-vdW-DF2 relaxation of a slab in our DFT code (64 atoms): 17 s on 16 vCPUs (AMD EPYC).", "rev-vdW-DF2 single point on a slab in our DFT code, with a search for lower electronic states, 3 runs (64 to 72 atoms): 11 to 321 s each on 16 vCPUs (AMD EPYC).", "r²SCAN+rVV10 single point on a slab in our DFT code, with a search for lower electronic states, 2 runs (64 to 72 atoms): 62 to 109 s each on 16 vCPUs (AMD EPYC).", "optB88-vdW single point on a slab in our DFT code, with a search for lower electronic states, 2 runs (64 to 72 atoms): 23 to 30 s each on 16 vCPUs (AMD EPYC).", "RPBE single point on a slab in our DFT code, with a search for lower electronic states, 2 runs (64 to 72 atoms): 15 to 28 s each on 16 vCPUs (AMD EPYC).", "searches for saddles and their ends with a learned potential, and not DFT (72 atoms): 15 s on one shared H100.", "rev-vdW-DF2 force constants of an adsorbate by finite differences in our DFT code, 2 runs (72 atoms): 183 to 253 s each on 16 vCPUs (AMD EPYC)."]}